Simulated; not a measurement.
{"formula": "Ba4LaTiNb3O15", "space_group": "P3m1", "property": "band gap", "method": {"name": "HSE06, without phonons or spin–orbit coupling, but for the values that name the coupling", "program": "dft"}, "caution": "The crystal's structure or ground state is in some doubt; see the notes after the results.", "values": {"band_gap_eV": 4.09, "gap_type": "indirect, but nearly direct", "valence_top_at": "A", "conduction_bottom_at": "Γ", "least_direct_gap_eV": 4.12, "least_direct_gap_at": "A", "band_gap_with_spin_orbit_eV": 4.08}, "structure": {"cell": {"a": 5.74, "c": 11.68}, "sites": [["Ba", "1a", 0, 0, 0], ["Ba", "1a", 0, 0, 0.3691], ["Ba", "1b", "1/3", "2/3", 0.1486], ["Ba", "1c", "2/3", "1/3", 0.5771], ["La", "1b", "1/3", "2/3", 0.7879], ["Ti", "1a", 0, 0, 0.6806], ["Nb", "1b", "1/3", "2/3", 0.4761], ["Nb", "1c", "2/3", "1/3", 0.259], ["Nb", "1c", "2/3", "1/3", 0.8844], ["O", "3d", 0.1695, 0.8305, 0.5827], ["O", "3d", 0.4967, 0.5033, 0.9532], ["O", "3d", 0.4977, 0.5023, 0.3844], ["O", "3d", 0.8311, 0.1689, 0.1858], ["O", "3d", 0.8359, 0.1641, 0.7691]], "relaxed_in": "r²SCAN", "starting_structure": "a calculated one from the Materials Project"}, "ground_state": {"method": "r²SCAN", "program": "dft", "energy_above_hull_meV_per_atom": 15, "band_gap_eV": 3.06, "magnetic_order": "none"}, "notes_on_the_results": {"notes": ["At their nearest, the two edges' k-points lie 0.27 Å⁻¹ apart.", "The gap with spin–orbit coupling is HSE06's, less the 0.01 eV that the coupling takes from the gap in r²SCAN on this structure.", "The remaining notes are on the crystal's structure and ground state.", "Learned potentials relaxed some other structures of this formula and put them higher, and DFT didn't calculate them, so one may still be lower."], "on_the_method": {"known_error": "In our tests on 35 oxides of early transition metals to which it gave over 4 eV, HSE06's gap was always wider than the measured one, mostly an edge of absorption, by 1.0 eV on average."}}, "run_times": {"this_property": ["HSE06 single point with band energies (24 atoms, 36 k-points, bands at 3 k-points): 58 s on 16 vCPUs (AMD EPYC).", "r²SCAN+SOC single point with band energies (24 atoms, 36 k-points, with a search for the band edges over many further k-points): 82 s on 16 vCPUs (AMD EPYC).", "Together these used 37 vCPU-minutes.", "Of these, the runs added for a study of the band edges with spin–orbit coupling (methods run: r²SCAN+SOC) used 22 vCPU-minutes.", "A calculation may also rest on runs that weren't added for it."]}}